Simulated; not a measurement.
{"material": "amorphous Si₃N₄", "defect": "Be in place of Si", "method": "These results are calculated by density functional theory, in the hybrid HSE06 unless a key names another functional. The film is modelled by 6 periodic cells, with no surface, which were chosen from 32 for a low energy, a wide gap and few dangling bonds. First learned NEP potentials quenched them from the melt at about 20 K/ps and a chosen density, with springs against gas molecules, and the learned PET-MAD-S 1.6 annealed those. r²SCAN then aged each by keeping whichever of over 100 local disturbances lowered it, and r²SCAN+rVV10 relaxed it to zero stress. Plain r²SCAN then relaxed its atoms once more. Each site is a random Si atom of a cell. The film only relaxes about the defect, and isn't melted or annealed with it, so an impurity that was there during growth may be bonded otherwise. Our plane-wave PAW DFT code relaxed each charge at fixed volume and spin, first in r²SCAN (500 eV) from distorted starts and from the neighbouring charges' structures, and then in HSE06 (450 eV) from the best of those, at Γ. Spin–orbit coupling and zero-point motion are left out. Charged cells have Kumagai and Oba's correction, and vertical levels that of Gake et al., both in our own code, with the film's dielectric constants from perturbation theory in r²SCAN, at Γ in one to three of its cells.", "known_error": "In our tests, mostly on vacancies, H and main-group guests in oxides and nitrides, a site's thermodynamic level in HSE06 moved by 0.05 eV in VASP at the same structures (root mean square), by 0.2 in a cell four times as large, and by 0.2 with 60% more starts, which moved a mean of six sites by 0.1. Most hardly moved, and a few by 1 eV or more. Those starts moved HSE06's vertical levels by 0.4 eV, and formation energies in both HSE06 and r²SCAN by 0.2, apart from two sites in Si₃N₄. Where we compared them, HSE06's gaps of such cells lay from about 1.5 eV under measured ones (SiO₂ and AlN) to about 1 over (Nb₂O₅), so whether a level near an edge is in a real film's gap isn't settled.", "check_against_measurements": "We found no measured level of an identified defect in an amorphous nitride. In HSE06, eleven vertical levels in amorphous oxides were 0.9 eV from measured absorption, photoemission and detrapping energies (root mean square), which misses our bar of 0.6, though an absorption also has the attraction that these leave out. The error in a change was 1.2 eV, against 2.1 for predicting none. HSE06's thermodynamic levels in two silicate glasses failed against redox potentials in melts: under 80% of pairs were in order, and changes were worse than predicting none. A melt compensates each charge and these cells don't, and the errors follow the defect's charge, by about 1 eV for each unit.", "definitions": "A level is the Fermi level at which two relaxed charges are equal in energy, whatever barrier lies between them. A vertical level keeps the atoms of its first charge, and has no attraction between electron and hole. Each method's edges are its own highest filled and lowest empty levels of the same cell with nothing added. They can be tail states, and they and the film's own traps can lie on the miscoordinated atoms that a fast quench leaves. U is the level at which a charge gains an electron less that at which it loses one. It is given only at sites where every carrier is on or beside the defect, and the spin on the Be changes in both steps with no bond between anions made or broken, so its mean needn't be the difference of the mean levels. A carrier counts as spread if under about half of it lies in a sphere of 15 atoms' volume. So small a cell can't hold a shallow, hydrogen-like state. A state with no unpaired electron is spin-restricted. Each method has its own state of each charge, which is the lowest that it found, except that one with a spread carrier has to be 0.7 eV lower to count, and one with a carrier trapped elsewhere 0.5 eV. Charges that weren't tried can be lower, as the film itself can trap further carriers. A bond is any contact within 0.45 Å of the covalent radii's sum that no third atom bridges at over 80°. Formation energies have the Fermi level at the method's own valence edge, and exchange atoms with hcp Be and Si. They leave out what the glass itself gained, where undoing the defect shows a gain. If the Be held all the change, its formal valence would be the charge plus 4. An atom's spin or share is that in its Voronoi cell.", "charges_tried": ["0", "−1", "−2"], "site": "2 of 6", "place_angstrom": [5.89, 0.03, 5.09], "bonds_of_the_Si_that_was_there_in_r2scan": "N at 1.68, N at 1.69, N at 1.72, N at 1.72 Å", "the_host_cells_atoms_by_number_of_bonds_in_r2scan": {"N": {"2": 1, "3": 60, "4": 3}, "Si": {"4": 46, "5": 2}}, "structure_before_relaxing_made_from_the_r2scan_host": {"lattice_angstrom": [[10.619, -0.158, -0.106], [-0.158, 10.69, -0.141], [-0.106, -0.141, 10.479]], "positions_angstrom": {"N1": [0.55, 4.46, 7.62], "N2": [4.6, 6.64, 1.6], "N3": [0.06, 0.04, 9.48], "N4": [8.17, 7.61, 5.54], "N5": [5.01, 1.41, 7.91], "N6": [9.99, 6.92, 7.73], "N7": [3.79, 0.19, 2.84], "N8": [1.54, 6.43, 2.78], "N9": [5.34, 2.45, 2.53], "N10": [9.63, 4.79, 9.61], "N11": [8.57, 9.39, 0.23], "N12": [2.85, 2.61, 3.83], "N13": [8.96, 4.4, 1.33], "N14": [6.06, 8.9, 1.23], "N15": [9.39, 5.34, 3.94], "N16": [0.97, 1.73, 7.36], "N17": [8.9, 1.53, 7.37], "N18": [7.3, 2.91, 9.3], "N19": [1.65, 4.62, 5.12], "N20": [2.07, 8.1, 8.61], "N21": [0.48, 9.07, 1.73], "N22": [0.34, 3.34, 2.8], "N23": [2.88, 5.61, 7.9], "N24": [4.03, 3.67, 6.18], "N25": [1.42, 6.94, 6.08], "N26": [4.28, 9.87, 5.14], "N27": [3.47, 9.45, 0.34], "N28": [5.15, 1.53, 4.97], "N29": [1.36, 10.52, 4.1], "N30": [-0.05, 8.21, 4.43], "N31": [8.09, 2.64, 3.16], "N32": [10.11, 2.69, 4.92], "N33": [9.4, 1.93, 0.3], "N34": [3.03, 3.09, 8.62], "N35": [6.72, 2.96, 6.47], "N36": [8.3, 8.12, 2.8], "N37": [1.63, 1.11, 1.49], "N38": [6.93, 7.29, 7.66], "N39": [3.98, 5.3, 3.74], "N40": [2.85, 8.22, 4.15], "N41": [4.43, 7.19, 9.51], "N42": [4.89, 9.41, 8.45], "N43": [5.58, 4.73, 8.1], "N44": [5.77, 7.71, 4.06], "N45": [2.2, 6.57, 0.4], "N46": [4.1, 1.62, 0.25], "N47": [9.72, 0.06, 5.54], "N48": [6.36, 5.55, 5.37], "N49": [7.35, 0.08, 9.34], "N50": [6.81, -0.2, 6.52], "N51": [6.74, 5.3, 2.7], "N52": [0.83, 9.57, 6.78], "N53": [9.88, 0.44, 2.74], "N54": [7.0, 0.95, 1.13], "N55": [2.98, 3.95, 1.55], "N56": [4.83, 7.48, 6.45], "N57": [7.17, 5.92, -0.07], "N58": [9.87, 6.99, 0.83], "N59": [8.34, 4.55, 7.32], "N60": [5.41, 4.22, 0.36], "N61": [8.78, 9.35, 7.65], "N62": [2.68, 0.18, 8.81], "N63": [6.59, 10.54, 3.47], "N64": [0.72, 2.88, 10.04], "Si65": [0.19, 9.79, 5.16], "Si66": [4.62, 8.1, 0.63], "Si67": [0.58, 10.62, 2.52], "Si68": [3.36, 0.32, 1.18], "Si69": [1.91, 2.86, 2.38], "Si70": [5.16, 2.37, 6.41], "Si71": [6.01, 0.01, 8.06], "Si72": [3.22, 4.07, 4.69], "Si73": [8.54, 7.73, 7.23], "Si74": [6.84, 1.52, 2.72], "Si75": [4.31, 8.19, 5.04], "Si76": [7.69, 1.59, 10.31], "Si77": [8.51, -0.06, 6.72], "Si78": [5.98, 5.63, 1.19], "Si79": [5.6, 5.83, 3.87], "Si80": [3.21, 9.35, 9.07], "Si81": [0.13, 4.29, 4.31], "Si82": [1.45, 7.29, 4.33], "Si83": [6.7, 8.83, 2.92], "Si84": [3.69, 1.57, 9.02], "Si85": [9.71, 1.98, 3.33], "Si86": [8.93, 9.93, 9.21], "Si87": [9.95, 3.58, 0.15], "Si88": [8.23, 4.39, 2.87], "Si89": [1.65, 5.39, 6.66], "Si90": [4.47, 3.08, 1.15], "Si91": [3.94, 4.32, 7.79], "Si92": [1.3, 3.11, 8.44], "Si93": [10.22, 1.64, 6.21], "Si94": [6.99, 10.07, 0.37], "Si95": [4.25, 1.71, 3.57], "Si96": [9.39, 8.5, 1.46], "Si97": [3.05, 5.73, 2.02], "Si98": [9.09, 7.19, 4.14], "Si99": [6.51, 7.19, 5.89], "Si100": [0.37, 1.46, 0.15], "Si101": [1.14, 0.17, 8.07], "Si102": [8.85, 5.76, 0.32], "Si103": [7.93, 2.86, 7.65], "Si104": [2.77, 6.66, 9.3], "Si105": [0.94, 7.31, 1.36], "Si106": [5.31, 7.75, 8.09], "Si107": [6.71, 4.64, 6.7], "Si108": [2.96, 9.94, 4.0], "Si109": [6.38, 4.36, 9.57], "Si110": [0.9, 7.96, 7.35], "Si111": [9.78, 5.19, 8.0], "Be112": [5.89, 0.03, 5.09]}}, "gap_in_hse06_ev": 4.48, "gap_in_r2scan_ev": 3.59, "levels": [{"charges": "0/−1", "above_valence_edge_in_hse06_ev": 2.58, "below_conduction_edge_in_hse06_ev": 1.9, "above_valence_edge_in_r2scan_ev": 1.71, "notes_on_hse06": ["Here the spin changes on the atoms beside the Be, and hardly on the Be itself."]}, {"charges": "−1/−2", "above_valence_edge_in_hse06_ev": 1.76, "below_conduction_edge_in_hse06_ev": 2.72, "above_valence_edge_in_r2scan_ev": 1.26, "notes_on_hse06": ["Here the spin changes on the atoms beside the Be, and hardly on the Be itself."]}, {"charges": "0/−2", "above_valence_edge_in_hse06_ev": 2.17, "below_conduction_edge_in_hse06_ev": 2.31, "above_valence_edge_in_r2scan_ev": 1.49}], "vertical_levels": [{"from_charge": "−1", "to_charge": "−2", "above_valence_edge_in_hse06_ev": 3.19, "below_conduction_edge_in_hse06_ev": 1.29}, {"from_charge": "−2", "to_charge": "−1", "above_valence_edge_in_hse06_ev": 0.76, "below_conduction_edge_in_hse06_ev": 3.72}], "states_in_hse06": [{"charge": "0", "unpaired_electrons": 0, "carriers": "on or beside the defect", "lowest_of_the_charges_tried_at_fermi_levels": "below 2.17 eV", "formation_energy_in_r2scan_ev": 1.48, "bonds_of_the_added_Be": "N at 1.60, N at 1.61, N at 1.68 Å", "new_bonds_between_anions": ["N26–N28 at 1.48 Å"], "unpaired_electrons_tried_in_either_method": [0, 2], "starts": {"HSE06": 2, "r²SCAN": 13}, "largest_force_ev_per_angstrom": 0.026, "relaxed_positions_of_atoms_that_moved_over_0.15_angstrom": {"N8": [1.65, 6.57, 2.82], "N26": [4.02, 10.38, 5.21], "N28": [4.87, 0.98, 5.15], "N29": [1.23, 10.59, 4.07], "N35": [6.63, 2.89, 6.34], "N40": [2.91, 8.41, 4.33], "N44": [5.77, 7.91, 4.09], "N48": [6.24, 5.65, 5.39], "N56": [4.88, 7.76, 6.46], "Si70": [5.08, 2.19, 6.44], "Si75": [4.42, 8.59, 5.1], "Si108": [2.81, 10.07, 4.0], "Be112": [6.35, 0.19, 5.07]}}, {"charge": "−1", "unpaired_electrons": 1, "carriers": "on or beside the defect", "formation_energy_in_r2scan_ev": 3.19, "correction_included_in_hse06_ev": 0.32, "bonds_of_the_added_Be": "N at 1.63, N at 1.67, N at 1.68, N at 1.85 Å", "atoms_with_most_spin": [{"atom": "N28", "spin": 0.46, "from_the_added_atom_angstrom": 1.6, "bonds": "Be at 1.63, Si at 1.67, Si at 1.68 Å"}, {"atom": "N26", "spin": 0.35, "from_the_added_atom_angstrom": 1.9, "bonds": "Si at 1.71, Si at 1.71, Be at 1.85 Å"}], "unpaired_electrons_tried_in_either_method": [1], "starts": {"HSE06": 3, "r²SCAN": 9}, "largest_force_ev_per_angstrom": 0.017, "relaxed_positions_of_atoms_that_moved_over_0.15_angstrom": {"N26": [4.15, 10.07, 5.2], "N28": [5.05, 1.35, 5.04], "Si75": [4.36, 8.38, 5.07]}}, {"charge": "−2", "unpaired_electrons": 0, "lowest_of_the_charges_tried_at_fermi_levels": "above 2.17 eV", "formation_energy_in_r2scan_ev": 4.45, "correction_included_in_hse06_ev": 1.06, "bonds_of_the_added_Be": "N at 1.64, N at 1.67, N at 1.73, N at 1.76 Å", "unpaired_electrons_tried_in_either_method": [0], "starts": {"HSE06": 2, "r²SCAN": 8}, "largest_force_ev_per_angstrom": 0.008}]}